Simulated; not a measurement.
{"formula": "Co2Ir", "space_group": "Cm", "property": "relaxed structure and formation energy", "method": {"name": "r²SCAN", "program": "dft", "known_error": "On magnetic metals in our tests, it missed measured formation enthalpies by 0.08 eV per atom and volumes by 2% on average. Its competing phases and elements may have used one too. Put on one zero, their energies agreed within 0.13 meV per atom in nine of ten, but about one magnetic run in fifty ended in another state."}, "notes": ["A learned potential took the relaxation's first steps, and DFT finished it. No distortion of lower symmetry was looked for, except any that an order of spins or orbitals brings, so the crystal may be unstable against one.", "The values with spin–orbit coupling rest on a further run, with no atom moved and the spins started along c. All the others leave it out.", "The hull is built from a list of measured and predicted phases of these elements, in the same method. Most of those were relaxed by a learned potential and then loosely by DFT, which in a few left the potential's cell as it was.", "In our tests the cohesive energies of 22 transition metals missed by 0.4 eV per atom on average, and a compound carries its elements' errors in proportion.", "The states at the Fermi level are averaged over about 0.1 eV.", "A label such as Co1 counts that element's sites, in the structure's order.", "The formation energy is relative to ferromagnetic fcc Co (lower in r²SCAN than its usual form) and fcc Ir.", "Our list of phases has no other structure of this formula, so none was compared.", "r²SCAN puts the magnetic metals Cr, Fe and Co too low in energy beside many of their compounds, so one that has been made can seem unstable, most of all where that element is among its competing phases. In our tests, the formation energies of CoSb, Co₂P, Zr₂Co, HfCo₂, FeGe, FeSi and Cr₃Si lay about 0.1 to 0.2 eV per atom above measured ones, but those of Pt's alloys with Cr or Fe (CrPt₃, FePt, FePt₃ and Fe₃Pt) lay about as far below.", "r²SCAN can give a metal moments that are too large, or that the real one lacks, and can choose the wrong order."], "values": {"formation_energy_eV_per_atom": 0.022, "energy_above_hull_meV_per_atom": 22, "cohesive_energy_eV_per_atom": 5.5, "band_gap_eV": 0.0, "states_at_fermi_level_per_eV_per_atom": 0.78, "unenhanced_sommerfeld_coefficient_mJ_per_K2_per_mol_of_atoms": 1.84, "density_g_per_cm3": 14.09, "volume_Å3_per_atom": 12.18, "magnetic_order": "ferromagnetic", "kind_of_order_is_decided_in_this_method": true, "net_moment_μB_per_formula_unit": 4.33, "formation_energy_with_spin_orbit_eV_per_atom": 0.015, "band_gap_with_spin_orbit_eV": 0.0, "states_at_fermi_level_with_spin_orbit_per_eV_per_atom": 0.8, "dimensions_of_bonding": 3, "is_polar": true, "nearest_neighbours_Å": {"Co–Co": 2.5, "Co–Ir": 2.52}, "neighbours": {"Co1": "5 Ir (2 at 2.54, 2 at 2.58 and 1 at 2.59 Å) and 7 Co at 2.54 to 2.65 Å [anticuboctahedron]", "Co2": "8 Co at 2.50 to 2.64 Å and 4 Ir (2 at 2.55 and 2 at 2.57 Å) [anticuboctahedron]", "Co3": "3 Ir (1 at 2.52 and 2 at 2.57 Å) and 9 Co at 2.53 to 2.64 Å [anticuboctahedron]", "Co4": "8 Co at 2.50 to 2.65 Å and 4 Ir (1 at 2.53, 2 at 2.59 and 1 at 2.65 Å) [anticuboctahedron]", "Ir1": "8 Co at 2.52 to 2.59 Å and 4 Ir (2 at 2.64 and 2 at 2.66 Å) [anticuboctahedron]", "Ir2": "8 Co at 2.54 to 2.65 Å and 4 Ir (2 at 2.64 and 2 at 2.66 Å) [anticuboctahedron]"}, "lowest_mixture_of_other_formulas": [{"formula": "Co", "share_of_atoms": 0.667}, {"formula": "Ir", "share_of_atoms": 0.333}], "energy_above_that_mixture_meV_per_atom": 22}, "structure": {"cell": {"a": 9.406, "b": 2.638, "c": 6.082, "beta": 104.44}, "sites": [["Co", "2a", 0, 0, 0], ["Co", "2a", 0.055, 0, 0.611], ["Co", "2a", 0.3373, 0, 0.6694], ["Co", "2a", 0.6662, 0, 0.348], ["Ir", "2a", 0.3894, 0, 0.2829], ["Ir", "2a", 0.7178, 0, 0.9383]], "relaxed_in": "r²SCAN", "before_relaxation": {"source": "a calculated one from the Alexandria database", "space_group": "Cm", "cell": {"a": 9.466, "b": 2.632, "c": 6.144, "beta": 104.2}, "sites": [["Co", "2a", 0, 0, 0], ["Co", "2a", 0.0549, 0, 0.6134], ["Co", "2a", 0.3358, 0, 0.6688], ["Co", "2a", 0.667, 0, 0.3468], ["Ir", "2a", 0.3912, 0, 0.2856], ["Ir", "2a", 0.7183, 0, 0.9387]]}}, "notes_on_the_results": {"notes": ["The relaxed crystal is itself among the listed phases, one from Alexandria."]}, "run_times": {"relaxation_and_ground_state": ["The learned potential PET-OMat, first guess at the structure, which DFT may not use (6 atoms): 9 s on 4 vCPUs (AMD EPYC).", "r²SCAN single point, 2 runs (6 atoms): 14 s (120 k-points, spin-polarised) and 18 s (750 k-points, light settings) on 4 vCPUs (AMD EPYC).", "r²SCAN single point, 39 runs (spin-polarised): from 10 s (6 atoms, 750 k-points, light settings) to 83 s (12 atoms, 384 k-points, light settings) on 16 vCPUs, summing to 19 min.", "r²SCAN relaxation, 2 runs (spin-polarised): 19 s (6 atoms, 480 k-points, 7 steps) and 37 s (12 atoms, 324 k-points, 6 steps) on 16 vCPUs (AMD EPYC).", "r²SCAN single point (6 atoms, 750 k-points, spin-polarised, light settings): 27 s on 16 vCPUs (AMD EPYC).", "r²SCAN relaxation (6 atoms, 480 k-points, spin-polarised, 2 steps): 75 s on 16 vCPUs (AMD EPYC).", "r²SCAN single point with band energies, 2 runs (6 atoms, 1,152 k-points, spin-polarised): 30 s (bands at 437 k-points) and 34 s (bands at 436 k-points) on 16 vCPUs (AMD EPYC).", "r²SCAN single point with density of states (6 atoms, 270 k-points, 2,160-point k-mesh for the density of states, spin-polarised): 21 s on 16 vCPUs (AMD EPYC).", "r²SCAN+SOC single point with density of states (6 atoms, 270 k-points, 2,160-point k-mesh for the density of states): 3.1 min on 16 vCPUs (AMD EPYC).", "Together these used 7.0 vCPU-hours."]}}